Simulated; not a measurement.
{"formula": "CuPt2RhO6", "space_group": "Cmmm", "property": "relaxed structure and formation energy", "method": {"name": "r²SCAN", "program": "our DFT code", "known_error": "On oxides and halides in our tests, it missed measured formation enthalpies by 0.07 eV per atom and volumes by 1% on average. Its competing phases and elements may have used any of our builds. Put on one zero, their energies agreed within 0.13 meV per atom in nine of ten, but about one magnetic run in fifty ended in another state."}, "notes": ["A learned potential took the relaxation's first steps, and DFT finished it. No distortion of lower symmetry was looked for, except any that an order of spins or orbitals brings, so the crystal may be unstable against one.", "The values with spin–orbit coupling rest on a further run, with no atom moved and the spins started along c. All the others leave it out. In our tests on six compounds, our DFT code and VASP differed by 0.01 eV per atom on average in the coupling's effect on the formation energy.", "The hull is built from a list of measured and predicted phases of these elements, in the same method. Most of those were relaxed by a learned potential and then loosely by DFT, which in a few left the potential's cell as it was.", "In our tests the cohesive energies of 22 transition metals missed by 0.4 eV per atom on average, and a compound carries its elements' errors in proportion.", "The states at the Fermi level are averaged over about 0.1 eV.", "A label such as O1 counts that element's sites, in the structure's order.", "The formation energy is relative to fcc Cu, fcc Pt, fcc Rh and O₂ molecules.", "Our list of phases has no other structure of this formula, so none was compared.", "r²SCAN binds monovalent Cu in oxides too weakly against divalent Cu and the metal, by about 0.1 eV for each Cu atom in our test against measurement. So it makes Cu₂O unstable against CuO and Cu, though the real one is stable.", "Without a U, r²SCAN can turn an insulating oxide or halide with moments into a metal.", "The magnetic orders were compared without spin–orbit coupling, which is strong on Rh, and can change which is lowest.", "r²SCAN can give a metal moments that are too large, or that the real one lacks, and can choose the wrong order."], "structure": {"cell": {"a": 7.119, "b": 10.036, "c": 3.106}, "sites": [["Cu", "2a", 0, 0, 0], ["Pt", "4f", 0.25, 0.25, 0.5], ["Rh", "2b", 0.5, 0, 0], ["O", "4j", 0, 0.1443, 0.5], ["O", "8p", 0.2002, 0.3701, 0]], "relaxed_in": "r²SCAN", "before_relaxation": {"source": "a calculated one from the Open Quantum Materials Database", "space_group": "Cmmm", "cell": {"a": 7.148, "b": 10.075, "c": 3.11}, "sites": [["Cu", "2a", 0, 0, 0], ["Pt", "4f", 0.25, 0.25, 0.5], ["Rh", "2b", 0.5, 0, 0], ["O", "4j", 0, 0.144, 0.5], ["O", "8p", 0.2036, 0.372, 0]]}}, "values": {"formation_energy_eV_per_atom": -0.666, "energy_above_hull_meV_per_atom": 81, "cohesive_energy_eV_per_atom": 4.44, "band_gap_eV": 0.0, "states_at_fermi_level_per_eV_per_atom": 0.35, "unenhanced_sommerfeld_coefficient_mJ_per_K2_per_mol_of_atoms": 0.83, "density_g_per_cm3": 9.77, "volume_Å3_per_atom": 11.09, "magnetic_order": "ferromagnetic", "kind_of_order_is_decided_in_this_method": true, "net_moment_μB_per_formula_unit": 1.62, "formation_energy_with_spin_orbit_eV_per_atom": -0.68, "band_gap_with_spin_orbit_eV": 0.0, "states_at_fermi_level_with_spin_orbit_per_eV_per_atom": 0.37, "dimensions_of_bonding": 3, "is_polar": false, "nearest_neighbours_Å": {"Rh–O": 1.93, "Pt–O": 2.0, "Cu–O": 2.12}, "neighbours": {"Cu": "8 O (4 at 2.12 and 4 at 2.50 Å) [distorted CuO₈ cube]", "Pt": "6 O (4 at 2.00 and 2 at 2.07 Å) [PtO₆ octahedron, angles 78 to 102°]", "Rh": "4 O at 1.93 Å and 2 Rh at 3.11 Å [RhO₄ square, angles 85 to 95°]", "O1": "2 Pt at 2.07 Å and 2 Cu at 2.12 Å", "O2": "1 Rh at 1.93 Å, 2 Pt at 2.00 Å and 1 Cu at 2.50 Å"}, "shortest_distances_of_other_pairs_Å": {"Cu–Cu": 3.11, "Pt–Pt": 3.11, "Cu–Pt": 3.45, "Pt–Rh": 3.45, "Cu–Rh": 3.56}, "lowest_mixture_of_other_formulas": [{"formula": "CuPt3O6", "space_group": "Cmmm", "share_of_atoms": 0.5, "formation_energy_eV_per_atom": -0.651, "structure_is_from": "OQMD"}, {"formula": "RhO2", "space_group": "P4_2/mnm", "share_of_atoms": 0.3, "formation_energy_eV_per_atom": -0.956, "structure_is_from": "the Materials Project"}, {"formula": "CuPtO2", "space_group": "Pmna", "share_of_atoms": 0.2, "formation_energy_eV_per_atom": -0.671, "structure_is_from": "the Materials Project"}], "energy_above_that_mixture_meV_per_atom": 81}, "notes_on_the_results": {"notes": ["Through its 8 O, Cu shares edges with 2 Cu, 8 Pt and 2 Rh. Through its 6 O, Pt shares edges with 4 Cu and 2 Pt, and corners with 2 Pt (Pt–O–Pt 118°) and 4 Rh. Through its 4 O, Rh shares edges with 2 Cu, and corners with 8 Pt."]}, "run_times": {"relaxation_and_ground_state": ["The learned potential PET-MAD, first guess at the structure, which DFT may not use (10 atoms): 13 s on 4 vCPUs (AMD EPYC).", "Our DFT code, r²SCAN single point, 8 runs (10 atoms): from 7 s (288 k-points, light settings) to 15 s (288 k-points, spin-polarised, light settings) on 4 vCPUs (AMD EPYC), summing to 1.7 min.", "Our DFT code, r²SCAN single point, 15 runs (spin-polarised): from 10 s (10 atoms, 288 k-points, light settings) to 99 s (40 atoms, 256 k-points) on 16 vCPUs (AMD EPYC), summing to 6.2 min.", "Our DFT code, r²SCAN relaxation, 4 runs (spin-polarised): from 15 s (10 atoms, 360 k-points, 6 steps) to 74 s (20 atoms, 8×8×8 k-mesh, 6 steps) on 16 vCPUs (AMD EPYC), summing to 3.9 min.", "Our DFT code, r²SCAN single point with band energies (10 atoms, 1,024 k-points, bands at 322 k-points, spin-polarised): 25 s on 16 vCPUs (AMD EPYC).", "Our DFT code, r²SCAN single point with density of states (10 atoms, 150 k-points, 1,200-point k-mesh for the density of states, spin-polarised): 13 s on 16 vCPUs (AMD EPYC).", "Our DFT code, r²SCAN+SOC single point with density of states (10 atoms, 150 k-points, 1,200-point k-mesh for the density of states): 38 s on 16 vCPUs (AMD EPYC).", "Together these used 3.1 vCPU-hours."]}}